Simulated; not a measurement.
{"formula": "MgHfO3", "space_group": "R3c", "property": "electric field gradients and quadrupole couplings", "method": {"name": "r²SCAN", "program": "dft", "known_error": "In our tests on 74 crystals, 83 quadrupole couplings of various elements lay typically 10% from the measured ones, and within 25% four times in five, though small ones can be far off."}, "notes": ["The gradients are for atoms at rest. Vzz is the tensor's principal value of largest size. A coupling is the size of eQVzz/h, for the isotope's tabulated quadrupole moment Q (Stone, IAEA, INDC(NDS)-0833, 2021).", "Spin–orbit coupling is left out, which can move the gradients at and beside Hf. In our tests it moved some heavy elements' by next to nothing, and Bi's in Bi₂Se₃ by over half.", "The remaining notes are on the crystal's structure and ground state.", "The gap in r²SCAN is typically 20 to 30% too narrow, by our tests."], "structure": {"cell": {"a": 5.263, "c": 14.209}, "sites": [["Mg", "6a", 0, 0, 0], ["Hf", "6a", 0, 0, 0.2107], ["O", "18b", 0.0346, 0.3617, 0.2741]], "relaxed_in": "r²SCAN", "starting_structure": "a calculated one, made by putting other elements into a structure from the Materials Project or the Crystallography Open Database and relaxing it with the learned potential PET-OMat"}, "values": {"sites": {"Mg": {"Vzz_1e21_V_per_m2": 0.7, "asymmetry": 0.0, "Vzz_axis": "along c", "isotope": "25Mg", "quadrupole_coupling_size_MHz": 3.37, "highest_NQR_line_MHz": 1.01}, "Hf": {"Vzz_1e21_V_per_m2": 9.97, "asymmetry": 0.0, "isotope": "177Hf", "quadrupole_coupling_size_MHz": 812, "highest_NQR_line_MHz": 174}, "O": {"Vzz_1e21_V_per_m2": -1.58, "asymmetry": 0.13, "isotope": "17O", "quadrupole_coupling_size_MHz": 0.978, "highest_NQR_line_MHz": 0.292}}}, "ground_state": {"method": "r²SCAN", "program": "dft", "energy_above_hull_meV_per_atom": 32, "magnetic_order": "none"}, "run_times": {"this_property": ["r²SCAN single point with electric field gradients (10 atoms, 7×7×7 k-mesh): 5 s on 4 vCPUs (AMD EPYC)."]}}